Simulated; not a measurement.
{"formula": "Ca3NiGa3Si2", "space_group": "P-62m", "property": "electric field gradients and quadrupole couplings", "method": {"name": "r²SCAN", "program": "our DFT code", "known_error": "In our tests on 74 crystals, 83 quadrupole couplings of various elements lay typically 10% from the measured ones, and within 25% four times in five, though small ones can be far off."}, "notes": ["The gradients are for atoms at rest. Vzz is the tensor's principal value of largest size. A coupling is the size of eQVzz/h, for the isotope's tabulated quadrupole moment Q (Stone, IAEA, INDC(NDS)-0833, 2021).", "The gradient at Ni is less sure than the known error says. In our repeats of gradients over 0.3 × 10²¹ V/m² that passed our other checks, our DFT code's and VASP's sizes differed by over a quarter at 17 of 48 sites of Ni and 12 of 44 of Ir, against 4% of all others."], "caution": "Some of these results are doubtful; see the notes after them.", "structure": {"cell": {"a": 6.829, "c": 4.283}, "sites": [["Ca", "3f", 0.414, 0, 0], ["Ni", "1a", 0, 0, 0], ["Ga", "3g", 0.7661, 0, 0.5], ["Si", "2d", "1/3", "2/3", 0.5]], "relaxed_in": "r²SCAN", "starting_structure": "a guess, made by putting other elements into a known structure and scaling its cell"}, "values": {"sites": {"Ca": {"Vzz_1e21_V_per_m2": -1.06, "asymmetry": 0.41, "isotope": "43Ca", "quadrupole_coupling_size_MHz": 1.04, "highest_NQR_line_MHz": 0.22}, "Ni": {"Vzz_1e21_V_per_m2": 3.91, "asymmetry": 0.0, "isotope": "61Ni", "quadrupole_coupling_size_MHz": 15.3, "highest_NQR_line_MHz": 7.66}, "Ga": {"Vzz_1e21_V_per_m2": -5.94, "asymmetry": 0.02, "Vzz_axis": "along c", "isotope": "69Ga", "quadrupole_coupling_size_MHz": 24.6, "highest_NQR_line_MHz": 12.3}, "Si": {"Vzz_1e21_V_per_m2": -6.44, "asymmetry": 0.0}}}, "ground_state": {"method": "r²SCAN", "program": "our DFT code", "energy_above_hull_meV_per_atom": 138, "magnetic_order": "none"}, "notes_on_the_results": {"notes": ["By Löwdin's projections, Ga's p orbital along the axis of Vzz holds 0.94 electrons, and the two across it 0.69 each on average. These counts move charge from anions to cations, so they compare only between sites with like neighbours, and to about 0.03 electron. In our tests such counts followed large changes of a gradient, but not always those of about 10%.", "At Ca, Ni and Si, a coarser mesh of k-points may change the gradient by up to a quarter, or by 0.04 × 10²¹ V/m² where it is small."]}, "run_times": {"this_property": ["Our DFT code, r²SCAN single point with electric field gradients (9 atoms, 2,736 k-points): 17 s on 16 vCPUs (AMD EPYC).", "Our DFT code, r²SCAN single point with electric field gradients (9 atoms, 1,500 k-points): 33 s on 4 vCPUs (AMD EPYC).", "Our DFT code, r²SCAN single point (9 atoms, 768 k-points): 34 s on 4 vCPUs (AMD EPYC).", "Together these used 9.0 vCPU-minutes."]}}